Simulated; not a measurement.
{"formula": "MgCdSe2", "space_group": "P3m1", "property": "spontaneous polarisation and its reversal", "method": {"name": "r²SCAN+rVV10, by the Berry phase along a path from a relaxed non-polar structure, at 0 K", "program": "The DFT code, with our own scripts for that structure, the path, the branch and the barrier", "known_error": "In our tests on 22 ferroelectric phases, the polarisation at 0 K was typically 28% from the one measured at finite temperature and usually too high, by half or more in all five with barriers under 5 meV per atom. At worst it was 6.6 times the measured one in SrBi₂Ta₂O₉ and 3.5 times in Sn₂P₂S₆, or 1.9 and 2.3 times other published values, which we took up only after seeing those misses. No measurement tests the barrier or the field."}, "notes": ["The polarisation is the change from the reference, a non-polar structure halfway to the reversed crystal, on the one branch that the Berry phase follows over 6 points of a path from there to the crystal, which are interpolated and not relaxed. It is the charge that this route carries, and one that moves other atoms, or turns whole molecules, can give another size or the opposite sign.", "The reference was relaxed with its symmetry held, and is given with its own axes, origin and order of sites.", "The shifts of the crystal's sites run from the reference to the crystal, and are measured from the mean of the Se atoms.", "The reference is the top of the path. Another route could be easier.", "The ideal field comes from the path's steepest slope of the energy against the polarisation, with the whole crystal turning over at once. Real crystals switch at far lower fields, by moving the walls between domains, if they don't break down first.", "The search went on to far references, which take a large shear, or a shift of over 1.2 Å for some atom or 0.56 Å as a root mean square.", "Of two far references that were found, DFT was given only the one that a learned potential, PET-OMat, chose after relaxing each itself. No value here is the potential's.", "Beside a near reference, a far one is taken for the top of the polar well only where a firm path with a low barrier leads to it.", "The remaining notes are on the crystal's structure and ground state.", "The gap in r²SCAN+rVV10 is typically 20 to 30% too narrow, by our tests."], "values": {"spontaneous_polarisation_μC_per_cm2": 49.9, "switching_barrier_upper_bound_meV_per_atom": 78.1, "polar_well_depth_upper_bound_meV_per_atom": 78.1, "ideal_switching_field_upper_bound_MV_per_cm": 25.1, "its_components_along_the_axes_μC_per_cm2": {"c": -49.9}, "quanta_between_branches_μC_per_cm2": {"c": 102}, "shifts_along_the_polarisation_Å": {"Mg": 0.83, "Cd": 0.88, "Se1": -0.06, "Se2": 0.06}, "reference_band_gap_eV": 0.77, "reference_energy_above_the_crystal_meV_per_atom": 78.1, "reference_structure": {"space_group": "P-6m2", "cell": {"a": 4.545, "c": 5.789}, "sites": [["Mg", "1a", 0, 0, 0], ["Cd", "1d", "1/3", "2/3", 0.5], ["Se", "1b", 0, 0, 0.5], ["Se", "1c", "1/3", "2/3", 0]]}}, "structure": {"cell": {"a": 4.262, "c": 6.922}, "sites": [["Mg", "1a", 0, 0, 0], ["Cd", "1b", "1/3", "2/3", 0.4932], ["Se", "1a", 0, 0, 0.6285], ["Se", "1b", "1/3", "2/3", 0.1111]], "relaxed_in": "r²SCAN+rVV10", "starting_structure": "a calculated one from the Open Quantum Materials Database"}, "ground_state": {"method": "r²SCAN+rVV10", "program": "dft", "energy_above_hull_meV_per_atom": 13, "magnetic_order": "none"}, "notes_on_the_results": {"notes": ["The path has a gap at every point that was calculated.", "A far one, in space group P4/mmm, lies 36.3 meV per atom above the crystal. It gives no polarisation, since it has no gap, or one under 0.15 eV, in r²SCAN+rVV10 (whose gaps are usually too narrow)."]}, "run_times": {"this_property": ["r²SCAN+rVV10 relaxation, 5 runs (4 atoms): from 9 s (216 k-points, 4 steps) to 15 s (490 k-points, 3 steps) on 4 vCPUs (AMD EPYC), summing to 57 s.", "r²SCAN+rVV10 single point, 2 runs (4 atoms): 10 s (490 k-points) and 12 s (448 k-points) on 4 vCPUs (AMD EPYC).", "r²SCAN+rVV10 single point with band energies, 5 runs (4 atoms): from 5 s (256 k-points, bands at 27 k-points) to 17 s (294 k-points, bands at 110 k-points) on 4 vCPUs (AMD EPYC), summing to 49 s.", "r²SCAN+rVV10 single point with band energies (4 atoms, 256 k-points, bands at 715 k-points): 11 s on 16 vCPUs (AMD EPYC).", "r²SCAN+rVV10 single point with Berry-phase polarisation, 6 runs (4 atoms, 968 k-points): 35 to 45 s each on 4 vCPUs (AMD EPYC), summing to 4.1 min.", "The learned potential PET-OMat, screening of polarisation-switching paths (4 atoms, 2 paths): 15 s on 4 vCPUs (AMD EPYC).", "Together these used 29 vCPU-minutes."]}}